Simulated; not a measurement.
{"formula": "Co4InS8", "space_group": "F-43m", "property": "band gap", "method": {"name": "HSE06, without phonons or spin–orbit coupling", "program": "dft", "known_error": "In our tests HSE06 closed several narrow gaps, of up to 0.3 eV, and an optical one of 0.75 eV. A zero can also be false where the real crystal has a lower symmetry."}, "notes": ["The calculation keeps the crystal's symmetry, so it could miss a gap that needs orbitals or charges to order, or atoms to pair."], "caution": "Some of these results are doubtful; see the notes after them.", "structure": {"cell": {"a": 9.714}, "sites": [["Co", "16e", 0.3791, 0.3791, 0.3791], ["In", "4a", 0, 0, 0], ["S", "16e", 0.1437, 0.1437, 0.1437], ["S", "16e", 0.6083, 0.6083, 0.6083]], "relaxed_in": "r²SCAN", "starting_structure": "a calculated one from the Alexandria database"}, "values": {"band_gap_eV": 0.0}, "ground_state": {"method": "r²SCAN", "program": "dft", "energy_above_hull_meV_per_atom": 78, "band_gap_eV": 0.0, "magnetic_order": "ferromagnetic", "kind_of_order_is_decided_in_this_method": false}, "notes_on_the_results": {"notes": ["HSE06 loses the moments that r²SCAN has, so its result is for a state without any.", "It isn't counted as a half-metal in HSE06: the minority spin has a gap of 1.60 eV, but the Fermi level lies at or beyond its lower edge.", "The remaining notes are on the crystal's structure and ground state.", "The magnetic order is undecided, since the lowest states are too close to rank with confidence. DFT often gives a metal weak moments that the real one lacks, so this one's may not be real.", "The ground state's Fermi level lies less than 0.1 eV below a gap of about 0.8 eV, with 1 hole between them for every 13 atoms."]}, "run_times": {"this_property": ["HSE06 single point with band energies (13 atoms, 4×4×4 k-mesh, bands at 5 k-points, spin-polarised): 78 s on 16 vCPUs (AMD EPYC).", "PBEsol+U single point (13 atoms, 16 k-points, spin-polarised): 7 s on 4 vCPUs (AMD EPYC).", "HSE06 single point (13 atoms, 4×4×4 k-mesh, spin-polarised): 35 s on 16 vCPUs (AMD EPYC).", "Together these used 31 vCPU-minutes."]}}